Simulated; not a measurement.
{"formula": "MgAl2S4", "space_group": "Fd-3m", "property": "lattice thermal conductivity", "of": {"temperature_K": 600}, "method": {"name": "the phonons' Boltzmann equation with three-phonon, four-phonon and isotope scattering, and wave-like tunnelling between branches, on forces from r²SCAN", "program": "The DFT code, phono3py 4.13 and FourPhonon 1.3, with our own scripts for the force constants", "known_error": "In our test of r²SCAN near 300 K on 44 crystals that are bonded in three dimensions, it lay typically 13% above single crystals' measured values and 50% above polycrystals', and one in ten was off by a factor of 2."}, "notes": ["The crystal is taken as perfectly ordered, and any mixing of its elements on one kind of site, as in a solid solution, would usually lower the conductivity, and greatly if their masses differ widely.", "The conductivity is a mean over directions, for the perfect lattice as it is at 0 K, whether or not that survives to this temperature.", "The force constants were fitted to the forces in 44 randomly displaced supercells, with Born charges found by perturbation theory with r²SCAN.", "The strongest bonds set the cubic forces' share, which says little of a loosely held atom.", "The carriers' medians are weighted by the heat that each mode carries, and that of the free path needn't be the product of the other two. These medians follow whichever modes still carry the heat, so more scattering can raise them.", "Branches are counted from the lowest at each wavevector.", "The phonons' mesh has 729 wavevectors, and a listed mode's share of the heat is that of all its equivalent wavevectors together. The modes nearest Γ also stand for the longer waves that the mesh misses, so their shares, and those of the lowest frequencies, depend on the mesh.", "Tunnelling between branches is in the conductivity, and is left out of the shares of the heat and of the medians.", "Wavevectors q are in the reciprocal axes of the conventional cell.", "The remaining notes are on the crystal's structure and ground state.", "The gap in r²SCAN is typically 20 to 30% too narrow, by our tests."], "structure": {"origin_choice": 2, "cell": {"a": 10.183}, "sites": [["Mg", "8a", 0.125, 0.125, 0.125], ["Al", "16d", 0.5, 0.5, 0.5], ["S", "32e", 0.2619, 0.2619, 0.2619]], "relaxed_in": "r²SCAN", "starting_structure": "a calculated one from the Alexandria database"}, "values": {"conductivity_W_per_m_K": 5.1, "isotopically_pure_conductivity_W_per_m_K": 5.2, "conductivity_in_100_nm_grains_W_per_m_K": 3.8, "frequency_below_which_heat_is_carried_in_100_nm_grains_cm-1": {"50%": 91, "90%": 262}, "percent_of_heat_by_the_lowest_three_branches_in_100_nm_grains": 65, "lattice_thermal_diffusivity_mm2_per_s": 2.4, "isochoric_heat_capacity_MJ_per_m3_K": 2.11, "heat_carriers": {"median_free_path_nm": 30, "median_speed_km_per_s": 4.1, "median_lifetime_ps": 5.7, "percent_of_heat_capacity_that_carries_half_the_heat": 0.79}, "frequency_below_which_heat_is_carried_cm-1": {"50%": 77, "90%": 241}, "percent_of_heat_by_frequency_cm-1": {"0 to 50": 26, "50 to 100": 42, "100 to 150": 8, "150 to 200": 8, "200 to 250": 6, "250 to 300": 4, "over 300": 4}, "percent_of_heat_by_branch": {"1": 22, "2": 31, "3": 22, "4": 0, "5": 1, "6": 4, "7 to 42": 20}, "modes_that_carry_the_most_heat": [{"branch": 3, "at": "q = (1/9, 1/9, 1/9)", "equivalent_wavevectors": 8, "frequency_cm-1": 51, "speed_km_per_s": 7.9, "lifetime_ps": 20, "percent_of_heat": 8.5}, {"branch": 2, "at": "q = (1/3, 1/9, 1/9)", "equivalent_wavevectors": 24, "frequency_cm-1": 52, "speed_km_per_s": 4.1, "lifetime_ps": 15, "percent_of_heat": 3.8}, {"branch": 2, "at": "q = (2/9, 2/9, 0)", "equivalent_wavevectors": 12, "frequency_cm-1": 49, "speed_km_per_s": 4.7, "lifetime_ps": 20, "percent_of_heat": 3.6}, {"branch": 3, "at": "q = (1/3, 1/9, 1/9)", "equivalent_wavevectors": 24, "frequency_cm-1": 87, "speed_km_per_s": 7.0, "lifetime_ps": 5.0, "percent_of_heat": 3.6}, {"branch": 1, "at": "q = (1/3, 1/9, 1/9)", "equivalent_wavevectors": 24, "frequency_cm-1": 46, "speed_km_per_s": 4.5, "lifetime_ps": 11, "percent_of_heat": 3.5}, {"branch": 1, "at": "q = (1/9, 1/9, 1/9)", "equivalent_wavevectors": 8, "frequency_cm-1": 22, "speed_km_per_s": 3.5, "lifetime_ps": 40, "percent_of_heat": 3.4}, {"branch": 2, "at": "q = (1/9, 1/9, 1/9)", "equivalent_wavevectors": 8, "frequency_cm-1": 22, "speed_km_per_s": 3.5, "lifetime_ps": 40, "percent_of_heat": 3.4}, {"branch": 1, "at": "q = (2/9, 0, 0)", "equivalent_wavevectors": 6, "frequency_cm-1": 34, "speed_km_per_s": 4.6, "lifetime_ps": 32, "percent_of_heat": 3.3}], "heat_capacity_weighted_anharmonic_linewidth_percent_of_frequency": 3.2, "cubic_forces_at_classical_thermal_displacements_percent_of_harmonic": 22, "four_phonon_percent_of_heat_carrying_phonons_scattering": 9, "tunnelling_percent_of_conductivity": 13}, "ground_state": {"method": "r²SCAN", "program": "dft", "energy_above_hull_meV_per_atom": 19, "magnetic_order": "none"}, "notes_on_the_results": {"notes": ["The conductivity would be 9% higher without four-phonon scattering, and unchanged in the relaxation-time approximation.", "Our own correction for the longest sound waves, which phono3py's mesh samples poorly, gives 11% of the conductivity.", "The grains' walls are taken to scatter every phonon. The conductivity in grains includes 0.66 W/(m K) of tunnelling, which was calculated again with the walls' scattering added to the modes' widths.", "Tunnelling isn't calculated again for the mean values without four-phonon scattering and with one isotope of each element, but is held at 0.69 W/(m K).", "By the fitted force constants, the lowest optical mode at Γ is 141 cm⁻¹, with 51% of its kinetic energy on Al and 49% on S; and the lowest mode of the waves that double the cell, at L, is 76 cm⁻¹, moving the atoms mostly across the wavevector, with 62% of its kinetic energy on S and 31% on Al. A mode can be low because its atoms are heavy, so these shares needn't show which atom is held most loosely.", "A separate calculation of its harmonic spectrum, by frozen waves, found no imaginary mode at its own wavevectors.", "The remaining notes are on the crystal's structure and ground state.", "The crystal lies 19 meV per atom above another structure of this formula, a measured one (COD 1536643) in space group Pnma."]}, "run_times": {"this_property": ["Drawing of randomly displaced supercells: 1 s on 4 vCPUs (AMD EPYC).", "r²SCAN single point, 48 runs: from 5 s (70 atoms, 6 k-points) to 43 s (42 atoms, 32 k-points) on 16 vCPUs, summing to 7.9 min.", "r²SCAN DFPT permittivity and Born charges with their ground state (14 atoms, 4×4×4 k-mesh, further k-points of its own for the field's response): 11 s on 16 vCPUs (Intel Xeon).", "phono3py and FourPhonon, phonon Boltzmann transport with three-phonon scattering and randomly sampled four-phonon processes, after a fit of force constants to given forces (14 atoms, 729 three-phonon q-points): 2.2 min on 16 vCPUs (AMD EPYC).", "Together these used 2.8 vCPU-hours."]}}